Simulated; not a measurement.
{"formula": "LuCo3B2", "space_group": "P6/mmm", "property": "sound speeds, the Debye temperature, and rough estimates of the thermal conductivity", "method": {"name": "Christoffel's equation for sound, starting from the crystal as relaxed in r²SCAN", "program": "dft", "run_in": "r²SCAN", "by_quantity": ["Debye temperature, longitudinal speed of sound, transverse speed of sound: r²SCAN, from the elastic constants"], "in_general": "The elastic constants, from strained cells in the ground state's own method, give the speeds and the Debye temperature. Cahill's model gives the conductivity of a glass, and Slack's formula a rough one for the crystal, with no scattering calculated and the anharmonicity guessed from Poisson's ratio. In our test on 51 measured crystals, with r²SCAN's elastic constants, Slack's was typically off by a factor of 2.6, either way. The ground state's own program gives the stresses. Our own scripts fit the elastic constants to them, and apply the published formulas."}, "values": {"longitudinal_sound_speed_of_a_polycrystal_in_km/s": 6.47, "shear_sound_speed_of_a_polycrystal_in_km/s": 3.82, "Debye_mean_of_the_sound_speeds_in_km/s": 4.23, "highest_sound_speed_in_any_direction_in_km/s": 6.57, "lowest_sound_speed_in_any_direction_in_km/s": 3.49, "acoustic_impedance_of_a_polycrystal_in_MRayl": 63.9, "Debye_temperature_from_the_elastic_constants_in_K": 576, "least_lattice_thermal_conductivity_at_300_K_by_Cahill's_model_in_W/(m_K)": 1.33, "lattice_thermal_conductivity_at_300_K_by_Slack's_formula_in_W/(m_K)": null}, "structure": {"cell": {"a": 4.972, "c": 2.929}, "sites": [["Lu", "1a", 0, 0, 0], ["Co", "3g", 0.5, 0, 0.5], ["B", "2c", "1/3", "2/3", 0]], "relaxed_in": "r²SCAN", "starting_structure": "a measured one from the Crystallography Open Database"}, "notes_on_the_results": {"notes": ["Sound, from the elastic constants by the DFT code's r²SCAN: in a polycrystal 6.47 km/s lengthwise and 3.82 in shear, from a bulk modulus of 221 GPa, a shear modulus of 144 GPa and a density of 9.89 g/cm³. Its acoustic impedance is 63.9 MRayl.", "The three waves' speeds in km/s are 6.47, 3.96 and 3.95 along a; 6.07, 3.95 and 3.95 along c. Over all directions they range from 3.49 to 6.57.", "Debye temperature: 576 K, from a mean speed of 4.23 km/s, which is over the single crystal's directions and weights the slowest waves most.", "Cahill's model gives 1.33 W/(m K) at 300 K for the conductivity that its lattice would have as a glass, which is roughly the least that it could have.", "In r²SCAN it is a metal, whose electrons carry and scatter heat, so Slack's estimate is left out."], "on_the_method": {"caveats": ["Its ground state is ferrimagnetic by opposed spins, unequal in size or number, on sites that are all alike in the starting structure."]}}, "run_times": {"this_calculation": ["r²SCAN relaxation in a fixed cell for the elastic constants, 7 runs (6 atoms, 4,508 k-points, spin-polarised, 3 steps): 79 s to 6.2 min each on 16 vCPUs, summing to 33 min."]}}